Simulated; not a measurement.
{"formula": "NaLaMgTeO6", "space_group": "P2_1/m", "property": "Seebeck coefficient against doping and temperature", "of": {"carriers": "holes"}, "method": {"name": "Boltzmann equation at a constant relaxation time, on r²SCAN's bands with spin–orbit coupling", "program": "The DFT code and BoltzTraP2 26.3.1", "known_error": "In our only tests with gaps over 1 eV in r²SCAN, on three oxides and TiCoSb, whose gaps reach 2.2 eV, it fell short of all 14 measured coefficients, typically by a third."}, "notes": ["BoltzTraP2 interpolated the bands from 249 k-points that symmetry leaves distinct, and misses further points near the edges by about 1 meV.", "Each mass is that of one parabolic band with as many holes and the same conductivity or Seebeck coefficient.", "The values without an axis are for grains of all orientations side by side. In so low a symmetry the axes are the conductivity's principal ones, which are found anew at each doping and temperature.", "While one sign of carrier conducts, the coefficient depends on how the relaxation time changes with energy, and not on its length. The second set of values has scattering in proportion to the density of states, which in doped crystals missed measurements by more, nearly always falling short, and sometimes had the wrong sign.", "Doping only moves the Fermi level in the static crystal's bands, which is crude at 10²¹ per cm³. Phonon drag and polarons are left out, and whether the crystal can be so doped or so heated isn't calculated.", "The remaining notes are on the crystal's structure and ground state.", "The gap in r²SCAN is typically 20 to 30% too narrow, by our tests."], "caution": "Some of these results are doubtful; see the notes after them.", "values": {"net_doping_per_cm3": [1e+18, 1e+19, 1e+20, 1e+21], "seebeck_coefficient_microvolt_per_K": {"300 K": [718, 520, 324, 146], "600 K": [806, 607, 409, 216], "900 K": [846, 648, 449, 253]}, "seebeck_coefficient_with_scattering_by_density_of_states_microvolt_per_K": {"300 K": [647, 449, 254, 82], "600 K": [748, 550, 353, 165], "900 K": [804, 606, 408, 215]}, "seebeck_coefficient_by_axis_microvolt_per_K": {"best conducting": {"300 K": [720, 522, 326, 147], "600 K": [813, 614, 417, 225], "900 K": [855, 656, 458, 262]}, "second": {"300 K": [710, 512, 316, 135], "600 K": [791, 593, 395, 202], "900 K": [833, 634, 436, 240]}, "third": {"300 K": [726, 528, 332, 159], "600 K": [808, 610, 412, 216], "900 K": [842, 644, 445, 247]}}, "conductivity_over_relaxation_time_1e18_per_ohm_m_s": {"300 K": [0.011, 0.11, 1.1, 9.6], "600 K": [0.0078, 0.078, 0.77, 7.1], "900 K": [0.006, 0.06, 0.59, 5.6]}, "conductivity_over_relaxation_time_by_axis_1e18_per_ohm_m_s": {"best conducting": {"300 K": [0.016, 0.16, 1.6, 14], "600 K": [0.011, 0.11, 1.1, 11], "900 K": [0.0091, 0.091, 0.9, 8.6]}, "second": {"300 K": [0.011, 0.11, 1.1, 8.8], "600 K": [0.0067, 0.067, 0.66, 6.0], "900 K": [0.0048, 0.048, 0.48, 4.4]}, "third": {"300 K": [0.0073, 0.073, 0.72, 6.4], "600 K": [0.0053, 0.053, 0.52, 4.9], "900 K": [0.004, 0.04, 0.4, 3.8]}}, "fermi_level_below_the_valence_band_top_eV": {"300 K": [-0.15, -0.09, -0.03, 0.04], "600 K": [-0.37, -0.25, -0.13, -0.01], "900 K": [-0.61, -0.43, -0.25, -0.07]}, "conductivity_mass_in_electron_masses": {"300 K": [2.5, 2.5, 2.5, 2.9], "600 K": [3.6, 3.6, 3.6, 4.0], "900 K": [4.7, 4.7, 4.8, 5.0]}, "seebeck_mass_in_electron_masses": {"300 K": [5.7, 5.7, 5.7, 5.9], "600 K": [5.6, 5.6, 5.6, 5.5], "900 K": [5.1, 5.1, 5.1, 5.0]}, "highest_power_factor_over_relaxation_time_1e10_W_per_m_K2_s": {"300 K": 21, "600 K": 33, "900 K": 36}, "doping_at_that_power_factor_per_cm3": {"300 K": 8e+20, "600 K": 1e+21, "900 K": 1e+21}, "seebeck_coefficient_at_that_power_factor_microvolt_per_K": {"300 K": 159, "600 K": 216, "900 K": 253}, "gap_of_these_bands_eV": 3.66}, "structure": {"cell": {"a": 5.569, "b": 5.542, "c": 7.86, "beta": 90.29}, "sites": [["Na", "2e", 0.2364, 0.25, 0.4993], ["La", "2e", 0.2451, 0.25, 0.0012], ["Mg", "2e", 0.7484, 0.25, 0.2682], ["Te", "2e", 0.7445, 0.25, 0.7434], ["O", "2e", 0.6695, 0.25, 0.5132], ["O", "2e", 0.8069, 0.25, 0.9931], ["O", "4f", 0.0162, 0.5051, 0.2662], ["O", "4f", 0.4951, 0.509, 0.2008]], "relaxed_in": "r²SCAN", "starting_structure": "a calculated one from the Materials Project"}, "ground_state": {"method": "r²SCAN", "program": "dft", "energy_above_hull_meV_per_atom": 0, "magnetic_order": "none"}, "notes_on_the_results": {"notes": ["The bands have a gap of 3.66 eV, against a gap of 3.65 eV without spin–orbit coupling. r²SCAN puts empty f bands too low and filled ones too high, so these results would be unreliable if the narrow f bands of La lay near a band edge, which this calculation doesn't tell.", "Within 0.3 eV of their top, the valence bands have maxima at a point near k = (0.5, 0.36, 0) (2 valleys), at the zone-boundary point k = (0, 0, 0.5) (one valley), at Γ (one valley, 0.04 eV lower) and at Γ (one valley, 0.09 eV lower). Here k is in the reciprocal axes of the conventional cell. Valleys with a barrier of under 15 meV between them count as one.", "The highest power factor is sought among the dopings of 10¹⁷ to 10²¹ per cm³ that give the coefficient the carriers' own sign, and leave the Fermi level within 0.5 eV of the gap. At 600 and 900 K it is still rising at one of those limits."]}, "run_times": {"this_property": ["r²SCAN+SOC single point with band energies, 3 runs (20 atoms, 36 k-points): from 25 s (bands at 48 k-points) to 71 s (bands at 183 k-points) on 16 vCPUs (AMD EPYC), summing to 2.0 min.", "BoltzTraP2, band interpolation and Boltzmann transport (20 atoms, 14 bands, 249 irreducible k-points): 9 s on 4 vCPUs (AMD EPYC).", "BoltzTraP2, band interpolation and search for valleys (20 atoms, 14 bands, 249 irreducible k-points): 4 s on 4 vCPUs (AMD EPYC).", "Together these used 33 vCPU-minutes."]}}